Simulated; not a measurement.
{"formula": "Pb2MgTeO6", "space_group": "Fm-3m", "property": "Bader charges", "method": {"name": "r²SCAN, with Bader's analysis of the density", "program": "our DFT code", "known_error": "In our tests on over 100 crystals, our DFT code's and VASP's mean charges of an element differed by 0.01 e in the median, and by about 0.3 e at most, in perchlorates, where our DFT code's match a calculation with all the electrons."}, "notes": ["A Bader charge is not an oxidation state: in a salt it's usually smaller, and in an alloy it also counts how the atoms share the space.", "Our own script averages the atoms' charges, and gives any maximum of the density on a bond between two like atoms of a non-metal or metalloid to those atoms.", "The values leave out spin–orbit coupling.", "The remaining notes are on the crystal's structure and ground state.", "The gap in r²SCAN is typically 20 to 30% too narrow, by our tests.", "With spin–orbit coupling a gap in r²SCAN is usually too narrow, so it needn't be nearer the real one than the gap without."], "structure": {"cell": {"a": 7.985}, "sites": [["Pb", "8c", 0.25, 0.25, 0.25], ["Mg", "4a", 0, 0, 0], ["Te", "4b", 0.5, 0.5, 0.5], ["O", "24e", 0.2595, 0, 0]], "relaxed_in": "r²SCAN", "starting_structure": "a measured one from the Crystallography Open Database"}, "values": {"mean_charges_e": {"Pb": 1.44, "Mg": 1.78, "Te": 3.47, "O": -1.36}, "mean_basin_volumes_Å3": {"Pb": 19.3, "Mg": 4.5, "Te": 8.0, "O": 12.7}}, "ground_state": {"method": "r²SCAN", "program": "our DFT code", "energy_above_hull_meV_per_atom": 6, "magnetic_order": "none"}, "run_times": {"this_property": ["Our DFT code, r²SCAN single point with Bader charges (10 atoms, 7×7×7 k-mesh): 11 s on 4 vCPUs (AMD EPYC)."]}}